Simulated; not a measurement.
{"formula": "K3RuO3", "space_group": "Cmcm", "property": "relaxed structure and formation energy", "method": {"name": "r²SCAN", "program": "dft", "known_error": "On oxides and halides in our tests, it missed measured formation enthalpies by 0.07 eV per atom and volumes by 1% on average. Its competing phases and elements may have used any of our builds. Put on one zero, their energies agreed within 0.13 meV per atom in nine of ten, but about one magnetic run in fifty ended in another state."}, "notes": ["A learned potential took the relaxation's first steps, and DFT finished it. No distortion of lower symmetry was looked for, except any that an order of spins or orbitals brings, so the crystal may be unstable against one.", "The hull is built from a list of measured and predicted phases of these elements, in the same method. Most of those were relaxed by a learned potential and then loosely by DFT, which in a few left the potential's cell as it was.", "In our tests the cohesive energies of 22 transition metals missed by 0.4 eV per atom on average, and a compound carries its elements' errors in proportion.", "A label such as K1 counts that element's sites, in the structure's order.", "The formation energy is relative to bcc K, hcp Ru and O₂ molecules.", "The calculation leaves out spin–orbit coupling, which is strong on Ru, and can change or remove the moments, and with them the order and any gap.", "r²SCAN can choose the wrong magnetic order, or give one to a crystal that really has none."], "caution": "Some of these results are doubtful; see the notes after them.", "values": {"formation_energy_eV_per_atom": -1.359, "energy_above_hull_meV_per_atom": 6, "cohesive_energy_eV_per_atom": 3.84, "band_gap_eV": 1.01, "gap_is_direct": false, "least_direct_gap_eV": 1.08, "density_g_per_cm3": 3.2, "volume_Å3_per_atom": 19.74, "magnetic_order": "antiferromagnetic", "kind_of_order_is_decided_in_this_method": true, "net_moment_μB_per_formula_unit": 0.0, "dimensions_of_bonding": 3, "is_polar": false, "nearest_neighbours_Å": {"Ru–O": 1.81, "K–O": 2.64}, "neighbours": {"K1": "5 O (1 at 2.64, 2 at 2.77 and 2 at 2.90 Å) [KO₅ square pyramid]", "K2": "5 O at 2.68 to 2.95 Å", "Ru": "3 O (2 at 1.81 and 1 at 1.87 Å) [RuO₃ trigonal plane]", "O1": "1 Ru at 1.87 Å and 5 K (1 at 2.64, 2 at 2.68 and 2 at 2.77 Å)", "O2": "1 Ru at 1.81 Å and 5 K at 2.74 to 2.95 Å"}, "shortest_distances_of_other_pairs_Å": {"K–Ru": 3.38, "K–K": 3.59}, "lowest_mixture_of_other_formulas": [{"formula": "K4RuO4", "space_group": "I4/m", "share_of_atoms": 0.964, "formation_energy_eV_per_atom": -1.415, "structure_is_from": "our own calculations"}, {"formula": "Ru", "share_of_atoms": 0.036}], "energy_above_that_mixture_meV_per_atom": 6}, "structure": {"cell": {"a": 9.104, "b": 11.011, "c": 5.514}, "sites": [["K", "4c", 0, 0.1076, 0.25], ["K", "8g", 0.2064, 0.385, 0.25], ["Ru", "4c", 0, 0.6975, 0.25], ["O", "4c", 0, 0.8675, 0.25], ["O", "8g", 0.1827, 0.6329, 0.25]], "relaxed_in": "r²SCAN", "before_relaxation": {"source": "a calculated one from the Alexandria database", "space_group": "Cmcm", "cell": {"a": 9.296, "b": 11.185, "c": 5.585}, "sites": [["K", "4c", 0, 0.1079, 0.25], ["K", "8g", 0.2066, 0.3845, 0.25], ["Ru", "4c", 0, 0.6975, 0.25], ["O", "4c", 0, 0.8673, 0.25], ["O", "8g", 0.1806, 0.6328, 0.25]]}}, "notes_on_the_results": {"notes": ["Another structure of this formula, one built by analogy with a form of K₃FeO₃, in space group C2/m, lies 99 meV per atom above the crystal.", "The relaxed crystal is itself among the listed phases, one from Alexandria.", "The band gap is indirect, from Γ to the zone-boundary point k = (0, 0, 0.5). The least direct gap lies at Γ. Here k is in the reciprocal axes of the conventional cell.", "Without a U, the gap in r²SCAN of a compound with moments on an open d shell can be several times too narrow."]}, "run_times": {"relaxation_and_ground_state": ["The learned potential PET-MAD, first guess at the structure, which DFT may not use (14 atoms): 16 s on 4 vCPUs (Intel Xeon).", "r²SCAN single point, 8 runs: from 9 s (14 atoms, 48 k-points, light settings) to 28 s (28 atoms, 24 k-points, spin-polarised, light settings) on 4 vCPUs (AMD EPYC), summing to 2.2 min.", "r²SCAN single point, 7 runs (spin-polarised): from 10 s (28 atoms, 24 k-points, light settings) to 17 s (14 atoms, 128 k-points) on 16 vCPUs (AMD EPYC), summing to 88 s.", "r²SCAN relaxation, 2 runs (14 atoms, spin-polarised): 7 s (64 k-points, 2 steps) and 8 s (48 k-points, 6 steps) on 16 vCPUs (AMD EPYC).", "r²SCAN single point with band energies, 2 runs (14 atoms, 128 k-points, spin-polarised): 18 s (bands at 23 k-points) and 27 s (bands at 67 k-points) on 16 vCPUs (AMD EPYC).", "Together these used 49 vCPU-minutes."]}}